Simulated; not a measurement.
{"formula": "YScIr4", "space_group": "F-43m", "property": "relaxed structure and formation energy", "method": {"name": "r²SCAN", "program": "our DFT code", "known_error": "On alloys and other crystals with few anions or none in our tests, it missed measured formation enthalpies by 0.05 eV per atom and volumes by 1.5% on average. Its competing phases and elements may have used any of our builds. Put on one zero, their energies agreed within 0.13 meV per atom in nine of ten, but about one magnetic run in fifty ended in another state."}, "notes": ["A learned potential took the relaxation's first steps, and DFT finished it. No distortion of lower symmetry was looked for, except any that an order of spins or orbitals brings, so the crystal may be unstable against one.", "The values with spin–orbit coupling rest on a further run, with no atom moved. All the others leave it out. In our tests on six compounds, our DFT code and VASP differed by 0.01 eV per atom on average in the coupling's effect on the formation energy.", "The hull is built from a list of measured and predicted phases of these elements, in the same method. Most of those were relaxed by a learned potential and then loosely by DFT, which in a few left the potential's cell as it was.", "In our tests the cohesive energies of 22 transition metals missed by 0.4 eV per atom on average, and a compound carries its elements' errors in proportion.", "The states at the Fermi level are averaged over about 0.1 eV.", "The formation energy is relative to hcp Y (ferromagnetic in r²SCAN, unlike the real metal; the moments lower that metal by about 40 meV per Y atom), hcp Sc (ferromagnetic in r²SCAN, unlike the real metal; the moments lower that metal by about 40 meV per Sc atom) and fcc Ir.", "Our list of phases has no other structure of this formula, so none was compared."], "structure": {"cell": {"a": 7.452}, "sites": [["Y", "4a", 0, 0, 0], ["Sc", "4c", 0.25, 0.25, 0.25], ["Ir", "16e", 0.6247, 0.6247, 0.6247]], "relaxed_in": "r²SCAN", "before_relaxation": {"source": "a calculated one from the Alexandria database", "space_group": "F-43m", "cell": {"a": 7.5}, "sites": [["Y", "4a", 0, 0, 0], ["Sc", "4c", 0.25, 0.25, 0.25], ["Ir", "16e", 0.6247, 0.6247, 0.6247]]}}, "values": {"formation_energy_eV_per_atom": -0.834, "energy_above_hull_meV_per_atom": 27, "cohesive_energy_eV_per_atom": 6.94, "band_gap_eV": 0.0, "states_at_fermi_level_per_eV_per_atom": 0.59, "unenhanced_sommerfeld_coefficient_mJ_per_K2_per_mol_of_atoms": 1.39, "density_g_per_cm3": 14.49, "volume_Å3_per_atom": 17.24, "magnetic_order": "none", "formation_energy_with_spin_orbit_eV_per_atom": -0.845, "band_gap_with_spin_orbit_eV": 0.0, "states_at_fermi_level_with_spin_orbit_per_eV_per_atom": 0.73, "dimensions_of_bonding": 3, "is_polar": false, "nearest_neighbours_Å": {"Ir–Ir": 2.63, "Sc–Ir": 3.09, "Y–Ir": 3.09}, "neighbours": {"Y": "12 Ir at 3.09 Å and 4 Sc at 3.23 Å", "Sc": "12 Ir at 3.09 Å and 4 Y at 3.23 Å", "Ir": "6 Ir (3 at 2.63 and 3 at 2.64 Å), 3 Sc at 3.09 Å and 3 Y at 3.09 Å [icosahedron]"}, "lowest_mixture_of_other_formulas": [{"formula": "ScIr2", "space_group": "P6_3/mmc", "share_of_atoms": 0.5, "formation_energy_eV_per_atom": -0.848, "structure_is_from": "OQMD"}, {"formula": "YIr2", "space_group": "Fd-3m", "share_of_atoms": 0.5, "formation_energy_eV_per_atom": -0.872, "structure_is_from": "the Materials Project"}], "energy_above_that_mixture_meV_per_atom": 27}, "notes_on_the_results": {"notes": ["The ScIr₂ in the mixture lies 37 meV per atom below a measured form, which is in space group Fd-3m (COD 2310175).", "No lower state came from starting with parallel spins."]}, "run_times": {"relaxation_and_ground_state": ["The learned potential PET-MAD, first guess at the structure, which DFT may not use (6 atoms): 12 s on 4 vCPUs (AMD EPYC).", "Our DFT code, r²SCAN single point, 5 runs (6 atoms): from 5 s (7×7×7 k-mesh, light settings) to 11 s (7×7×7 k-mesh, spin-polarised, light settings) on 4 vCPUs, summing to 39 s.", "Our DFT code, r²SCAN relaxation (6 atoms, 7×7×7 k-mesh, 4 steps): 9 s on 4 vCPUs (AMD EPYC).", "Our DFT code, r²SCAN single point with band energies (6 atoms, 432 k-points, bands at 83 k-points): 15 s on 4 vCPUs (AMD EPYC).", "Our DFT code, r²SCAN single point with density of states (6 atoms, 6×6×6 k-mesh, 12×12×12 k-mesh for the density of states): 11 s on 4 vCPUs (AMD EPYC).", "Our DFT code, r²SCAN+SOC single point with density of states (6 atoms, 6×6×6 k-mesh, 12×12×12 k-mesh for the density of states): 11 s on 16 vCPUs (AMD EPYC).", "Together these used 8.7 vCPU-minutes."]}}